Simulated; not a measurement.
{"material": "amorphous SiO₂/largely crystalline HfO₂ with an oxide layer of 50% Ta and 50% W, at 3.6×10¹⁴ cations/cm²", "family": "thinner and thicker dipole layers between amorphous silica and largely crystalline hafnia", "design": {"dopant": "W", "codopant": "Ta", "share": 50, "cations": 4}, "added_cations_1e14_per_cm2": {"Ta": 1.81, "W": 1.81}, "method": "Learned potentials made this structure. NEP89 quenched the two films, and PET-MAD relaxed them, and then, with every mass set to 25 u, melted the middle of the stack at 5000 K, held it at 3200 K for 4.5 ps, cooled it to 1400 K in 9 ps and then to 100 K, and relaxed it. r²SCAN at 500 eV (PAW, Γ point, dipole correction) then relaxed it for up to 12 steps, towards 0.12 eV/Å. Atoms tagged 0 stayed where the potentials put them, and those tagged 2 moved as one body. The undoped stacks' and crystalline oxides' values were calculated beforehand in the DFT code, with the same PAW files. A threshold shift is the vacuum step of a blank, which is the same stack with a layer of HfO₂, less this stack's. The blank's layer has as many cations as this one. What HSE06 adds to the blank is taken from a blank with eight. No cell was tested for whether bonds still join the silica to the hafnia.", "check_against_measurements": "At this dose the method failed its check. With La, Al and Y, mean shifts from the blank were 0.165 V off, where predicting no shift gives 0.166, though the three came out in the measured order. From the stack with no layer, which wasn't the check's zero, they were 0.05 V off. The measured values were interpolated or scaled from other doses, and the other elements and quantities are unchecked at this one. Measured with Ta alone, in other stacks: about +0.1 V from a cap of unknown dose (Sato et al., VLSI Symposium 2008). No measured shift was compared for W.", "limits": "There is no silicon channel, gate metal or fixed charge, and the layer was put at the interface by hand. The potentials have no explicit long-range electrostatics. PET-MAD's energies favour large dipoles more than r²SCAN's do, so it probably exaggerates differences between layers. The slab's free faces can set its gap. The melt's height is fixed by an assumed volume for each oxide, which the added thickness mostly repeats.", "note": "This is one small glass. Its step scatters from glass to glass by 0.6 to 1.2 V, depending on the layer, so only the mean of many is a prediction. A state's shares are as the DFT code divides it among the atoms, and another division would give other shares.", "zero_of_the_shifts": "The blank only adds HfO₂ to HfO₂, which should shift nothing, yet its vacuum step lies 0.21 ± 0.05 V from that of the stack with no layer, for an unknown cause. So the zero of these shifts is unsure by about that much, and those from the blank were mostly more negative than the measured ones. This layer's mean shift is negative from the blank and positive from the stack with no layer, so the calculation doesn't show which way it moves a threshold.", "threshold_shift_of_all_cells_V": {"mean": -0.165, "standard_error": 0.078, "cells": 126, "mean_from_the_stack_with_no_layer": 0.047}, "r2SCAN": {"vacuum_step_hafnia_less_silica_eV": -1.105, "slab_gap_eV": 3.019, "highest_filled_state_shares": {"Si": 0.0, "O": 0.95, "Hf": 0.05, "W": 0.0, "Ta": 0.0}, "lowest_empty_state_shares": {"Si": 0.01, "O": 0.39, "Hf": 0.04, "W": 0.51, "Ta": 0.05}, "threshold_shift_V": -0.453, "largest_force_left_eV_per_angstrom": 0.085, "dopants": {"Ta": {"effective_coordination_number": 5.35, "oxygen_bond_angstrom": 1.947, "share_of_its_oxygens_on_Si": 0.64, "share_of_its_oxygens_on_Hf": 0.18}, "W": {"effective_coordination_number": 5.12, "oxygen_bond_angstrom": 1.877, "share_of_its_oxygens_on_Si": 0.18, "share_of_its_oxygens_on_Hf": 0.64}}, "Si_O_Si_bridges": 40, "oxygens_on_one_Si": 16, "O_O_bonds": 0}, "structure_from_the_learned_potentials": {"cell_angstrom": [10.5, 10.5, 29.0], "elements": "Si O Si O Si O Si Si O O O Si O Si O O O Si O O O O Si O Si O O O O Si O O O O O O Si Si Si Si Si O O O O O Si O O O O O O O O O Si O O O Si Si O O O Si O Si O O Si Si O O Hf Hf O O Hf O Hf O O O O Hf Hf O Hf O Hf O O Hf O O O O O Hf O Hf O O O O Hf O O O O Hf O O Hf O O Hf Hf O O Hf O Hf Hf O Hf O O O Hf O O O Hf O O O O O O Hf Hf O O O O O O O O O O W Ta Ta O O W", "tags": "010100001111110111111101100110010010111010000111100000100001010011010010121221122121122112221112211121211111221211112211122212121221221222121222111111111111111", "positions_angstrom": [[3.743, 9.258, 7.536], [4.545, 0.771, 10.682], [0.996, 9.025, 6.695], [4.216, 9.603, 12.554], [5.669, 6.847, 7.703], [3.729, 0.395, 7.75], [1.188, 6.043, 6.376], [9.689, 3.949, 6.144], [3.264, 3.981, 14.056], [10.348, 2.106, 17.518], [8.4, 3.868, 11.975], [8.752, 1.026, 9.561], [1.385, 7.766, 10.7], [10.449, 5.098, 13.456], [6.398, 7.084, 9.128], [8.711, 7.798, 14.083], [8.933, 5.304, 14.008], [6.857, 4.029, 11.657], [10.464, 4.361, 10.173], [6.835, 9.938, 12.015], [6.448, 2.721, 10.768], [0.216, 3.685, 12.642], [3.985, 4.706, 6.497], [5.47, 1.341, 13.45], [2.116, 4.185, 15.208], [5.349, 4.508, 5.571], [6.988, 3.467, 7.405], [9.401, 1.942, 10.75], [1.549, 2.692, 15.426], [10.188, 5.199, 8.81], [9.614, 4.097, 7.772], [3.432, 9.845, 18.79], [8.946, 6.193, 9.094], [3.477, 3.138, 6.735], [0.408, 6.324, 12.516], [4.702, 2.614, 8.817], [5.348, 6.291, 19.415], [8.237, 9.291, 11.453], [4.962, 2.298, 10.323], [4.295, 1.884, 7.433], [9.792, 3.408, 11.318], [2.595, 9.152, 6.387], [4.532, 5.652, 7.747], [8.241, 4.316, 5.439], [0.747, 9.041, 8.306], [3.987, 3.27, 11.22], [1.528, 7.485, 12.328], [8.028, 7.721, 11.104], [1.199, 8.754, 13.274], [8.18, 1.117, 6.401], [0.695, 7.567, 6.028], [9.844, 1.242, 8.41], [0.072, 10.287, 6.207], [0.232, 5.026, 5.558], [2.118, 10.188, 10.644], [2.716, 5.594, 5.972], [6.854, 4.629, 6.253], [5.634, 1.477, 6.62], [7.288, 1.22, 8.811], [5.849, 3.975, 12.932], [9.772, 1.103, 6.759], [5.693, 10.289, 13.075], [5.046, 8.304, 7.2], [3.22, 8.6, 8.93], [6.851, 5.393, 10.814], [7.633, 6.58, 10.024], [6.85, 6.189, 6.763], [1.783, 8.904, 9.627], [0.929, 5.877, 7.987], [10.278, 2.436, 5.96], [3.308, 0.203, 11.611], [7.044, 1.832, 7.315], [0.103, 8.391, 19.901], [2.972, 2.993, 21.548], [4.879, 0.71, 18.08], [1.723, 6.485, 23.135], [5.826, 4.74, 23.559], [4.85, 4.752, 19.928], [1.707, 9.9, 19.811], [0.577, 4.736, 23.561], [1.724, 2.988, 23.135], [1.557, 1.252, 20.168], [8.222, 2.987, 21.549], [1.936, 4.698, 19.396], [6.927, 6.157, 19.158], [9.635, 8.235, 22.031], [6.974, 2.988, 23.135], [4.702, 7.737, 19.774], [0.662, 2.8, 19.402], [0.579, 8.236, 23.555], [4.386, 8.24, 22.03], [5.501, 9.989, 21.745], [7.788, 3.342, 18.533], [3.498, 4.189, 18.177], [0.016, 8.276, 15.811], [0.579, 1.238, 23.558], [8.22, 6.491, 21.548], [5.045, 2.9, 17.971], [5.423, 9.337, 17.33], [3.828, 8.081, 17.746], [3.02, 4.741, 23.507], [8.389, 5.239, 18.294], [0.249, 6.484, 21.745], [3.217, 0.785, 16.593], [9.942, 6.575, 18.106], [6.805, 1.032, 19.342], [7.109, 9.728, 16.134], [0.967, 10.236, 17.866], [0.251, 2.988, 21.744], [2.97, 9.987, 21.547], [0.729, 0.269, 15.259], [9.636, 4.736, 22.032], [9.896, 4.696, 19.809], [8.657, 9.824, 17.679], [10.228, 8.585, 17.687], [8.632, 10.009, 10.065], [8.271, 1.241, 23.506], [1.722, 9.986, 23.132], [4.397, 7.754, 14.041], [9.544, 1.501, 19.869], [1.931, 7.612, 18.4], [9.636, 1.238, 22.031], [5.828, 1.238, 23.56], [6.972, 6.489, 23.134], [6.144, 2.836, 19.721], [3.021, 8.238, 23.505], [0.827, 6.363, 19.598], [3.02, 1.24, 23.5], [8.588, 10.334, 14.929], [8.268, 4.739, 23.503], [4.386, 4.739, 22.032], [4.524, 1.501, 19.952], [8.271, 8.238, 23.507], [8.22, 9.989, 21.549], [8.444, 1.32, 18.196], [5.5, 2.988, 21.746], [2.971, 6.488, 21.548], [5.829, 8.241, 23.558], [2.852, 4.821, 16.452], [0.247, 9.987, 21.745], [6.097, 6.559, 14.277], [4.388, 1.238, 22.029], [6.974, 9.988, 23.136], [5.5, 6.49, 21.744], [6.728, 1.026, 16.852], [9.42, 9.62, 12.461], [7.601, 7.706, 16.355], [4.555, 6.128, 17.948], [2.941, 1.377, 12.661], [3.04, 7.036, 12.79], [0.917, 5.125, 14.747], [2.201, 2.586, 18.011], [5.824, 9.36, 14.414], [1.47, 1.242, 16.594], [10.076, 9.348, 14.272], [4.265, 2.826, 13.024], [7.968, 5.243, 16.346], [3.595, 7.864, 15.731], [7.79, 6.506, 14.968]]}, "structure_after_r2SCAN": {"cell_angstrom": [10.5, 10.5, 29.0], "elements": "Si O Si O Si O Si Si O O O Si O Si O O O Si O O O O Si O Si O O O O Si O O O O O O Si Si Si Si Si O O O O O Si O O O O O O O O O Si O O O Si Si O O O Si O Si O O Si Si O O Hf Hf O O Hf O Hf O O O O Hf Hf O Hf O Hf O O Hf O O O O O Hf O Hf O O O O Hf O O O O Hf O O Hf O O Hf Hf O O Hf O Hf Hf O Hf O O O Hf O O O Hf O O O O O O Hf Hf O O O O O O O O O O W Ta Ta O O W", "tags": "010100001111110111111101100110010010111010000111100000100001010011010010121221122121122112221112211121211111221211112211122212121221221222121222111111111111111", "positions_angstrom": [[3.743, 9.258, 7.536], [4.56, 0.748, 10.659], [0.996, 9.025, 6.695], [4.204, 9.537, 12.521], [5.669, 6.847, 7.703], [3.729, 0.395, 7.75], [1.188, 6.043, 6.376], [9.689, 3.949, 6.144], [3.324, 3.746, 14.232], [10.194, 1.917, 17.618], [8.437, 3.944, 11.884], [8.747, 1.01, 9.564], [1.389, 7.735, 10.718], [10.481, 4.974, 13.469], [6.398, 7.084, 9.128], [8.691, 7.601, 14.11], [8.982, 5.124, 14.094], [6.872, 4.014, 11.64], [10.513, 4.341, 10.147], [6.816, 9.834, 12.075], [6.462, 2.706, 10.75], [0.229, 3.58, 12.621], [3.985, 4.706, 6.497], [5.492, 1.212, 13.514], [2.089, 3.969, 15.285], [5.349, 4.508, 5.571], [6.988, 3.467, 7.405], [9.388, 1.935, 10.74], [1.428, 2.518, 15.531], [10.188, 5.199, 8.81], [9.614, 4.097, 7.772], [3.286, 9.603, 18.87], [8.946, 6.193, 9.094], [3.477, 3.138, 6.735], [0.4, 6.207, 12.515], [4.702, 2.614, 8.817], [5.194, 6.067, 19.504], [8.226, 9.246, 11.485], [4.963, 2.288, 10.327], [4.295, 1.884, 7.433], [9.817, 3.395, 11.284], [2.595, 9.152, 6.387], [4.532, 5.652, 7.747], [8.241, 4.316, 5.439], [0.747, 9.041, 8.306], [4.019, 3.223, 11.281], [1.509, 7.389, 12.344], [8.039, 7.684, 11.107], [1.133, 8.609, 13.332], [8.18, 1.117, 6.401], [0.695, 7.567, 6.028], [9.844, 1.242, 8.41], [0.072, 10.287, 6.207], [0.232, 5.026, 5.558], [2.119, 10.163, 10.646], [2.716, 5.594, 5.972], [6.854, 4.629, 6.253], [5.634, 1.477, 6.62], [7.288, 1.22, 8.811], [5.916, 3.881, 12.948], [9.772, 1.103, 6.759], [5.66, 10.154, 13.125], [5.046, 8.304, 7.2], [3.22, 8.6, 8.93], [6.792, 5.391, 10.812], [7.621, 6.558, 10.029], [6.85, 6.189, 6.763], [1.781, 8.877, 9.639], [0.929, 5.877, 7.987], [10.278, 2.436, 5.96], [3.334, 0.16, 11.593], [7.044, 1.832, 7.315], [-0.01, 8.171, 19.987], [2.778, 2.764, 21.652], [4.747, 0.466, 18.193], [1.529, 6.256, 23.239], [5.632, 4.51, 23.662], [4.697, 4.534, 20.033], [1.556, 9.687, 19.896], [0.382, 4.507, 23.665], [1.53, 2.758, 23.239], [1.378, 1.025, 20.28], [8.027, 2.758, 21.653], [1.777, 4.483, 19.507], [6.775, 5.936, 19.231], [9.441, 8.006, 22.134], [6.779, 2.759, 23.239], [4.53, 7.503, 19.871], [0.495, 2.583, 19.527], [0.385, 8.007, 23.659], [4.192, 8.01, 22.134], [5.306, 9.76, 21.849], [7.605, 3.133, 18.636], [3.347, 3.953, 18.303], [-0.044, 8.099, 15.884], [0.384, 1.009, 23.662], [8.026, 6.261, 21.652], [4.881, 2.651, 18.092], [5.304, 9.096, 17.407], [3.679, 7.843, 17.818], [2.825, 4.512, 23.611], [8.234, 5.009, 18.367], [0.055, 6.255, 21.849], [3.074, 0.59, 16.702], [9.77, 6.369, 18.209], [6.643, 0.804, 19.41], [7.002, 9.518, 16.243], [0.825, 10.037, 17.948], [0.057, 2.759, 21.848], [2.776, 9.758, 21.651], [0.601, 0.102, 15.345], [9.442, 4.506, 22.136], [9.726, 4.476, 19.902], [8.526, 9.626, 17.776], [10.084, 8.357, 17.745], [8.613, 10.013, 10.116], [8.076, 1.012, 23.61], [1.528, 9.757, 23.236], [4.381, 7.581, 14.096], [9.364, 1.292, 19.968], [1.772, 7.356, 18.437], [9.442, 1.009, 22.135], [5.634, 1.008, 23.664], [6.778, 6.259, 23.238], [5.984, 2.593, 19.84], [2.826, 8.009, 23.609], [0.662, 6.145, 19.688], [2.826, 1.01, 23.604], [8.475, 10.1, 15.009], [8.073, 4.51, 23.607], [4.192, 4.51, 22.135], [4.37, 1.254, 20.063], [8.077, 8.009, 23.611], [8.026, 9.76, 21.653], [8.302, 1.123, 18.276], [5.306, 2.759, 21.85], [2.777, 6.259, 21.652], [5.635, 8.011, 23.662], [2.726, 4.592, 16.588], [0.053, 9.758, 21.849], [6.083, 6.395, 14.342], [4.194, 1.009, 22.133], [6.78, 9.759, 23.24], [5.305, 6.261, 21.848], [6.613, 0.815, 16.924], [9.386, 9.542, 12.528], [7.638, 7.51, 16.406], [4.413, 5.901, 18.038], [2.985, 1.324, 12.66], [3.023, 6.942, 12.797], [1.0, 4.981, 14.715], [2.043, 2.359, 18.138], [5.738, 9.203, 14.457], [1.332, 1.057, 16.704], [9.999, 9.176, 14.341], [4.335, 2.717, 13.081], [7.895, 5.026, 16.4], [3.565, 7.633, 15.774], [7.786, 6.306, 15.023]]}, "run_times": ["melt and quench of 2 cells with the learned potential PET-MAD, 64 runs (159 atoms): 2,509 to 5,052 s each on 4 vCPUs (AMD EPYC, Intel Xeon).", "r²SCAN relaxation, 128 runs (159 atoms): 104 to 680 s each on 16 vCPUs (AMD EPYC, Intel Xeon).", "HSE06 single point, 4 runs (159 atoms): 399 to 726 s each on 16 vCPUs (AMD EPYC)."]}